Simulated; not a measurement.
{"formula": "LiCoTiSe3", "space_group": "P2_1/m", "property": "electric field gradients and quadrupole couplings", "method": {"name": "r²SCAN", "program": "dft", "known_error": "In our tests on 74 crystals, none a known magnet or with a U, 83 quadrupole couplings lay typically 10% from the measured ones, but small ones can be far off, and in four salts with nearly degenerate d orbitals Fe's Mössbauer splittings were mostly 1.6 to 3 times too large."}, "notes": ["The gradients are for atoms at rest. Vzz is the tensor's principal value of largest size. A coupling is the size of eQVzz/h, for the isotope's tabulated quadrupole moment Q (Stone, IAEA, INDC(NDS)-0833, 2021). A site's number counts its element's sites in the structure's order.", "The gradients are those of the magnetic state, whose order, uneven filling of the orbitals or slight distortion can give a site a gradient or an asymmetry that the structure's symmetry forbids. Where it makes a site's atoms differ, the largest is given. An NQR line leaves out the hyperfine field of that order, which would split it.", "The remaining notes are on the crystal's structure and ground state.", "r²SCAN's large moments can open a gap in a chalcogenide or pnictide of Fe, Co or Ni that is really a metal, as FeSe is, though a real gap may also be over twice as wide.", "r²SCAN can choose the wrong magnetic order, or give one to a crystal that really has none.", "r²SCAN puts the magnetic metals Cr, Fe and Co too low in energy beside many of their compounds, so this crystal's energy above the hull may be too high."], "caution": "The crystal's structure or ground state is in some doubt; see the notes after the results.", "values": {"sites": {"Li": {"Vzz_1e21_V_per_m2": 0.125, "asymmetry": 0.18, "isotope": "7Li", "quadrupole_coupling_size_MHz": 0.121, "highest_NQR_line_MHz": 0.061}, "Co": {"Vzz_1e21_V_per_m2": 3.81, "asymmetry": 0.21, "Vzz_axis": "at 26° to its shortest bond (to Se)", "isotope": "59Co", "quadrupole_coupling_size_MHz": 38.7, "highest_NQR_line_MHz": 8.26}, "Ti": {"Vzz_1e21_V_per_m2": -2.58, "asymmetry": 0.05, "isotope": "49Ti", "quadrupole_coupling_size_MHz": 15.4, "highest_NQR_line_MHz": 3.3}, "Se1": {"Vzz_1e21_V_per_m2": 6.27, "asymmetry": 0.37}, "Se2": {"Vzz_1e21_V_per_m2": -4.46, "asymmetry": 0.18}, "Se3": {"Vzz_1e21_V_per_m2": -8.58, "asymmetry": 0.18}}}, "structure": {"cell": {"a": 7.515, "b": 3.65, "c": 9.734, "beta": 110.46}, "sites": [["Li", "2e", 0.2083, 0.25, 0.1539], ["Co", "2e", 0.0729, 0.25, 0.6075], ["Ti", "2e", 0.7015, 0.25, 0.1722], ["Se", "2e", 0.063, 0.25, 0.847], ["Se", "2e", 0.562, 0.25, 0.8749], ["Se", "2e", 0.7456, 0.25, 0.4387]], "relaxed_in": "r²SCAN", "starting_structure": "a calculated one from the Alexandria database"}, "ground_state": {"method": "r²SCAN", "program": "dft", "energy_above_hull_meV_per_atom": 35, "magnetic_order": "antiferromagnetic"}, "notes_on_the_results": {"notes": ["By Löwdin's projections, Co's d orbitals hold 7.70 electrons, and dxy + dx²−y² − (dxz + dyz)/2 − dz² is +0.15, with z along the axis of Vzz. These counts move charge from anions to cations, so they compare only between sites with like neighbours, and to about 0.03 electron. A positive imbalance makes Vzz more positive, but uneven p orbitals, which aren't counted, often outweigh it.", "The remaining notes are on the crystal's structure and ground state.", "The crystal's relaxation moved far from the starting structure."]}, "run_times": {"this_property": ["r²SCAN single point with electric field gradients (24 atoms, 96 k-points, spin-polarised): 93 s on 16 vCPUs (Intel Xeon).", "r²SCAN single point (24 atoms, 96 k-points, spin-polarised): 1.8 min on 16 vCPUs (Intel Xeon).", "Together these used 53 vCPU-minutes."]}}